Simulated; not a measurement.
{"formula": "InO", "space_group": "I4/mmm", "property": "core-level binding energy in X-ray photoemission", "of": {"line": "In 3d5/2"}, "method": {"name": "HSE06 without the valence electrons' spin–orbit coupling, with a core electron taken out of one atom in a supercell of 36 atoms, and the valence electrons relaxed (ΔSCF)", "program": "dft", "known_error": "In our tests without moments, this calculation in HSE06 put 15 measured lines of elements past Ti too low by 0.4 to 2.8 eV, so only differences between one element's crystals should be set against measurements."}, "notes": ["The hole leaves the supercell charged. The DFT code adds 0.46 eV for its periodic images, with the electrons' permittivity of 4.5 to 6.8 that it gives in r²SCAN.", "Counted from the valence band's top, an energy tells as much of that top as of the atom's charge, and a spectrum that is counted from the Fermi level would lie higher.", "The energies are the calculation's own, with no measured line to set their scale. In the supercell, the DFT code's search for a lower state of the electrons was off. Satellites, vibrations and surfaces are left out.", "The remaining notes are on the crystal's structure and ground state.", "The gap of an oxide of Zn, Cd, In or tetravalent Sn in r²SCAN is often half the real one."], "values": {"binding_energy_from_the_valence_band_top_eV": 440.76, "counted_from": "the valence band's top"}, "structure": {"cell": {"a": 3.914, "c": 9.507}, "sites": [["In", "4e", 0, 0, 0.1458], ["O", "4d", 0, 0.5, 0.25]], "relaxed_in": "r²SCAN", "starting_structure": "a calculated one from the Alexandria database"}, "ground_state": {"method": "r²SCAN", "program": "dft", "energy_above_hull_meV_per_atom": 0, "magnetic_order": "none"}, "notes_on_the_results": {"notes": ["The same calculation in plain r²SCAN gives 443.47 eV. Part of that difference is the core's own, and alike in all of the element's crystals."]}, "run_times": {"this_property": ["HSE06 single point (4 atoms, 243 k-points): 9 s on 16 vCPUs (AMD EPYC).", "r²SCAN DFPT permittivity and Born charges with their ground state (4 atoms, 512 k-points, further k-points of its own for the field's response): 33 s on 4 vCPUs (AMD EPYC).", "pydefect, image-charge correction: 3 s on 4 vCPUs (AMD EPYC).", "HSE06 ΔSCF core-level binding energy from a ground state and a spin-polarised core-hole run (36 atoms, 3×3×3 k-mesh): 15 min on 16 vCPUs (AMD EPYC).", "r²SCAN single point (4 atoms, 243 k-points): 5 s on 4 vCPUs (AMD EPYC).", "r²SCAN ΔSCF core-level binding energy from a ground state and a spin-polarised core-hole run (36 atoms, 3×3×3 k-mesh): 38 s on 16 vCPUs (AMD EPYC).", "Together these used 4.4 vCPU-hours."]}}